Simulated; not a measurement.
{"formula": "AgZn7", "space_group": "Fm-3m", "property": "plasma frequency and Fermi velocity", "method": {"name": "r²SCAN", "program": "The DFT code and BoltzTraP2 26.3.1", "known_error": "In our tests on 28 metals, its plasma frequencies missed the measured ones by 13% in the median and were mostly too high, most of all in the magnets Fe and FeSn, at 1.7 and 2.6 times the measured."}, "notes": ["BoltzTraP2 interpolated the bands from 413 irreducible k-points. The sums over the Fermi surface are at 300 K, without spin–orbit coupling. The plasma frequency is Drude's, unscreened. All electrons are taken to have one mean free path λ, which isn't calculated. Correlations that make electrons heavier are left out."], "values": {"plasma_frequency_eV": 9.2, "rms_fermi_velocity_1e5_m_per_s": 13.0, "resistivity_times_mean_free_path_1e-16_ohm_m2": 8.01}, "structure": {"cell": {"a": 7.751}, "sites": [["Ag", "4a", 0, 0, 0], ["Zn", "4b", 0.5, 0.5, 0.5], ["Zn", "24d", 0, 0.25, 0.25]], "relaxed_in": "r²SCAN", "starting_structure": "a calculated one from the Alexandria database"}, "ground_state": {"method": "r²SCAN", "program": "dft", "energy_above_hull_meV_per_atom": 51, "magnetic_order": "none"}, "notes_on_the_results": {"notes": ["On their own k-mesh, these sums have 0.28 states per eV and atom at the Fermi level."]}, "run_times": {"this_property": ["r²SCAN single point with band energies, 3 runs (8 atoms, 7×7×7 k-mesh): from 8 s (bands at 35 k-points) to 15 s (bands at 165 k-points) on 4 vCPUs (AMD EPYC), summing to 33 s.", "r²SCAN single point with band energies, 4 runs (8 atoms, 7×7×7 k-mesh): from 9 s (bands at 413 k-points) to 13 s (bands at 320 k-points) on 16 vCPUs (AMD EPYC), summing to 44 s.", "BoltzTraP2, band interpolation and Boltzmann transport, 4 runs (8 atoms, 7 bands): from 16 s (413 irreducible k-points) to 26 s (72 irreducible k-points) on 4 vCPUs (Intel Xeon), summing to 84 s.", "Together these used 20 vCPU-minutes."]}}